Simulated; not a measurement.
{"formula": "V3Ru4Si", "space_group": "R-3m", "property": "magnetic moments under pressure", "method": {"name": "r²SCAN, from cells of slightly less and more volume with the shape and atoms relaxed, at 0 K", "program": "dft", "known_error": "In our tests of r²SCAN on three strongly magnetic metals, the net moment's fall with pressure was within 12% of the measured one in two of them, but three times too small in YFe₂, and in 29 crystals whose d ln m/d ln V was 1 or more, another meta-GGA found no magnetic order in half, and typically differed by a factor of two in the rest."}, "notes": ["The remaining notes are on the crystal's structure and ground state.", "r²SCAN can give a metal moments that are too large, or that the real one lacks, and can choose the wrong order."], "values": {"log_moment_slope_with_log_volume": 4.24, "hydrostatic_bulk_modulus_GPa": 266}, "structure": {"cell": {"a": 4.181, "c": 20.723}, "sites": [["V", "3a", 0, 0, 0], ["V", "6c", 0, 0, 0.2524], ["Ru", "6c", 0, 0, 0.1272], ["Ru", "6c", 0, 0, 0.3793], ["Si", "3b", 0, 0, 0.5]], "relaxed_in": "r²SCAN", "starting_structure": "a calculated one from the Alexandria database"}, "ground_state": {"method": "r²SCAN", "program": "dft", "energy_above_hull_meV_per_atom": 0, "magnetic_order": "ferromagnetic"}, "notes_on_the_results": {"notes": ["With 2% less and more volume (steps of 0.02 in ln V), and the shape and atoms relaxed, in the same magnetic order, the pressure changes by +5.60 and −5.06 GPa, which is a bulk modulus of 266 GPa. Each 1% of volume changes a by 0.34% and c by 0.33%.", "The integral of the spin density's size, which is 0.27 μB per atom, changes by −7.17% when squeezed and by +9.80% when stretched, so d ln m/d ln V is 4.24. The net moment changes by −0.096 and +0.134 μB per formula unit."]}, "run_times": {"this_property": ["r²SCAN relaxation in a fixed cell, 5 runs (8 atoms, 864 k-points, spin-polarised): from 17 s (2 steps) to 24 s (4 steps) on 16 vCPUs (AMD EPYC), summing to 1.7 min."]}}